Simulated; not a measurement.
{"formula": "La10Sb3Te3", "space_group": "P-62m", "property": "Mössbauer parameters", "of": {"nucleus": "121Sb"}, "method": {"name": "r²SCAN+rVV10", "program": "dft", "known_error": "In our tests its isomer shifts missed 16 measured ones by 0.5 mm/s on average, and its quadrupole couplings missed 83 measured ones of various elements, three of them Sb's, by 10% in the median."}, "notes": ["The parameters are for atoms at rest. Velocities are for the γ ray of 37.13 keV. The coupling is eQVzz, for the ground level's tabulated quadrupole moment Q of −543 mb (Stone, IAEA, INDC(NDS)-0833, 2021).", "The isomer shift is against InSb, from the density at the nucleus by a straight line that is fitted to the measured shifts of 16 sites. In our tests that line put InSb itself at +0.47 mm/s, and not at zero. How well it ranks similar crystals hasn't been tested.", "Spin–orbit coupling is left out, which can move the gradients at and beside Sb and Te. In our tests it moved some heavy elements' by next to nothing, and Bi's in Bi₂Se₃ by over half."], "values": {"sites": {"Sb": {"isomer_shift_mm_per_s": 1.34, "quadrupole_coupling_mm_per_s": -2.09, "Vzz_1e21_V_per_m2": 4.76, "asymmetry": 0.75, "Vzz_axis": "along c"}}}, "structure": {"cell": {"a": 9.535, "c": 6.56}, "sites": [["La", "3f", 0.257, 0, 0], ["La", "3g", 0.7426, 0, 0.5], ["La", "4h", "1/3", "2/3", 0.2478], ["Sb", "3f", 0.6167, 0, 0], ["Te", "3g", 0.3827, 0, 0.5]], "relaxed_in": "r²SCAN+rVV10", "starting_structure": "a calculated one from the Alexandria database"}, "ground_state": {"method": "r²SCAN+rVV10", "program": "dft", "energy_above_hull_meV_per_atom": 31, "magnetic_order": "none"}, "notes_on_the_results": {"notes": ["By Löwdin's projections, Sb's valence shell holds 1.50 s and 3.74 p electrons, of which the p orbital along the axis of Vzz holds 1.25 electrons, and the two across it 1.24 each on average. These counts move charge from anions to cations, so they compare only between sites with like neighbours, and to about 0.03 electron. In our tests an imbalance of under 0.2 electron followed the gradient poorly. In a few test crystals an s electron was worth about −19 mm/s of shift, and a p electron +1."]}, "run_times": {"this_property": ["r²SCAN+rVV10 single point with electric field gradients, 2 runs (16 atoms): 24 s (216 k-points) and 38 s (490 k-points) on 16 vCPUs (AMD EPYC).", "r²SCAN+rVV10 single point (16 atoms, 216 k-points): 36 s on 16 vCPUs (AMD EPYC).", "Together these used 26 vCPU-minutes."]}}